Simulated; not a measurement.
{"formula": "TiOF", "space_group": "P4_12_12", "property": "effective masses", "method": {"name": "r²SCAN+U without spin–orbit coupling or phonons, as the bare bands' conductivity masses, averaged over each edge's carriers at 300 K", "program": "The DFT code and BoltzTraP2 26.3.1"}, "notes": ["A carrier's mass is the harmonic mean over directions.", "The distance to the next band is the least at one k-point, among the states within 0.1 eV of the edge.", "A density-of-states mass is that of one band with both spins which would hold as many carriers.", "The moments are held in their order, which a real crystal may have lost at 300 K. Another order, even of nearly the same energy, can halve or double a heavy mass.", "These masses can depend strongly on the U, and with the same U two codes differed by a quarter in one of our tests. Real carriers in such a crystal may hop as small polarons, which are left out.", "Coordinates of k are in the reciprocal axes of the conventional cell.", "The remaining notes are on the crystal's structure and ground state.", "r²SCAN+U can choose the wrong magnetic order, or give one to a crystal that really has none.", "A U can give moments to a compound with one d electron that really has none, as it does the metal SrVO₃, and VO₂, whose ions really pair."], "caution": "Some of these results are doubtful; see the notes after them.", "structure": {"cell": {"a": 4.686, "c": 6.414}, "sites": [["Ti", "4a", 0.0357, 0.0357, 0], ["O", "4a", 0.3127, 0.3127, 0], ["F", "4a", 0.7058, 0.7058, 0]], "relaxed_in": "r²SCAN+U (U = 1.4 eV on Ti)", "starting_structure": "a calculated one from the Open Quantum Materials Database"}, "values": {"electron_mass_mₑ": 2.8, "electron_masses_by_direction_mₑ": {"in the ab plane": 2.7, "along c": 3.2}, "electron_density_of_states_mass_mₑ": 4.4, "effective_density_of_conduction_states_at_300_K_per_cm3": 2.3e+20, "conduction_bottom_at": "near k = (0.45, 0, 0)", "distance_to_the_next_conduction_band_of_its_spin_eV": 0.0, "distance_to_the_conduction_bottom_of_the_other_spin_eV": 0.66, "hole_mass_mₑ": 16, "hole_masses_by_direction_mₑ": {"in the ab plane": 21, "along c": 10}, "hole_density_of_states_mass_mₑ": 24, "effective_density_of_valence_states_at_300_K_per_cm3": 2.9e+21, "valence_top_at": "near k = (0.45, 0.02, 0.29)", "distance_to_the_next_valence_band_of_its_spin_eV": 0.0, "distance_to_the_valence_top_of_the_other_spin_eV": 2.57}, "ground_state": {"method": "r²SCAN+U", "program": "dft", "energy_above_hull_meV_per_atom": 23, "magnetic_order": "ferromagnetic"}, "notes_on_the_results": {"notes": ["The remaining notes are on the crystal's structure and ground state.", "The crystal lies 23 meV per atom above another structure of this formula, one from our own calculations in space group Pmn2_1."], "on_the_method": {"known_error": "We have no test on magnets or on bands as narrow as its holes', whose masses depend strongly on the functional and the U, and whose real carriers often hop as small polarons."}}, "run_times": {"this_property": ["r²SCAN+U single point with band energies, 5 runs (12 atoms, 256 k-points, spin-polarised): from 14 s (bands at 50 k-points) to 74 s (bands at 320 k-points) on 16 vCPUs (Intel Xeon), summing to 3.3 min.", "r²SCAN+U single point with band energies, 2 runs (12 atoms, 256 k-points, spin-polarised): 35 s (bands at 1 k-point) and 52 s (bands at 33 k-points) on 4 vCPUs (Intel Xeon).", "BoltzTraP2, band interpolation and Boltzmann transport (12 atoms, 8 bands, 558 irreducible k-points): 30 s on 4 vCPUs (AMD EPYC).", "Together these used 60 vCPU-minutes."]}}